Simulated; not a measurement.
{"material": "amorphous Be₀.₉Ti₀.₁O₁.₁ on 4H-SiC", "family": "amorphous insulators on GaN and silicon carbide", "design": {"channel": "4H-SiC", "host": "Be", "guest": "Ti", "share": 0.1, "nitrogen": 0}, "what": "band alignment of amorphous Be₀.₉Ti₀.₁O₁.₁ on 4H-SiC(0001)", "method": "The line-up is the mean of 10 stacks in r²SCAN, and the insulator's edges are the median of 6 vibrating cells in dielectric-dependent PBE0. All were quenched with the learned potential PET-MAD. The channel's edges are HSE06's, with spin–orbit coupling. The code is our DFT code, but for the channel's lattice and spin–orbit shift and the permittivity, which are VASP's. The interfaces are abrupt, with no interlayer. A stack has a gap if r²SCAN gives it over 0.3 eV at its one k-point. The others are averaged in, and the barriers are unsound if they are the majority. The optical permittivity is from r²SCAN in VASP.", "check_against_measurements": {"summary": "Barriers for holes were compared with 18 photoemission values from three groups, mostly of simple oxides on GaN. A change of insulator within one group's values was 0.63 eV off, against 1.03 eV for predicting no change, but among the metal oxides alone it was hardly better than predicting no change. Barriers for electrons failed the same check (1.6 eV off, no better than no change), and oxynitrides, the interface's own dipole and the other properties are unchecked.", "properties": {"barrier for holes": {"bar": "missed, with an error in a change of 0.63 eV, where 0.5 was allowed and predicting no change gives 1.03", "least_change_taken_as_resolved": "0.65 eV"}}, "failed": {"barrier for electrons": "an error in a change of 1.63 eV, against a bar of 0.50 and 1.60 for predicting no change"}}, "known_limit": "Against 12 measured cases on GaN and SiC, ten of this method's conduction edges were within about 0.8 eV, as often high as low. MgO's was about 3 eV too low, and that of an oxide of Al and Ti 1.5 eV too high. So a change in the barrier for electrons between insulators was no better than predicting none.", "caveats": ["By our own rule, a cell is partly crystallised if its cations' strongest Bragg peak is over half a perfect crystal's. Glassy ones have 0.15 to 0.4 of it, and some lie between.", "The hybrid's gaps of these glasses can miss those of real films by about 2 eV either way. Silica's is 9.9 eV against a measured 8.9 (Afanas'ev and Stesmans, 2000), and MgO's barriers on GaN are 2.3 eV for holes and 0.1 for electrons, against a measured 1.2 and 2.8 (Supardan and colleagues, 2019)."], "percent_of_stacks_with_a_gap": 100.0, "channel_gap_ev": 3.137, "values": {"electron_barrier_ev": 1.042, "hole_barrier_ev": 2.5, "insulator_gap_ev": 6.68, "density_g_cm3": 2.535, "optical_permittivity": 2.956}, "standard_errors_of_sampling": {"electron_barrier_ev": 0.104, "hole_barrier_ev": 0.099, "insulator_gap_ev": 0.134, "density_g_cm3": 0.028, "optical_permittivity": 0.035}, "partly_crystallised_but_counted_with_the_rest": {"stacks": "0 of 10", "cells_of_the_glass": "0 of 6"}, "definitions": "The barrier for holes is the channel's valence edge less the insulator's, and that for electrons is the insulator's conduction edge less the channel's. By our own rule, the glass's valence edge passes over one filled level for every 20 anions, which in oxides usually puts it 0.2 to 0.7 eV under the highest, and with nitrogen can put it further. Its conduction edge passes over up to as many empty levels that are spread over fewer than ten atoms.", "run_times": ["r²SCAN and HSE06 on the channel's crystal in our DFT code (8 atoms): 8 s on 16 vCPUs (Intel Xeon).", "melt, quench and vibrations of the glass with PET-MAD, 6 runs (143 atoms): 4,485 to 5,767 s each on 4 vCPUs (AMD EPYC).", "r²SCAN relaxation of the glass in our DFT code, 6 runs (143 atoms): 129 to 551 s each on 16 vCPUs (AMD EPYC, Intel Xeon).", "levels of the glass in our DFT code, once with HSE06 and twice with dielectric-dependent PBE0, 6 runs (143 atoms): 207 to 788 s each on 16 vCPUs (AMD EPYC, Intel Xeon).", "melt and quench of the insulator on the channel with PET-MAD, 10 runs (312 atoms): 1,276 to 2,235 s each on 16 vCPUs (AMD EPYC, Intel Xeon).", "r²SCAN relaxation of the stack in our DFT code, 10 runs (408 atoms): 140 to 283 s each on 16 vCPUs (AMD EPYC, Intel Xeon)."]}